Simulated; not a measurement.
{"formula": "LaCuW2O8", "space_group": "P-1", "property": "vacancy", "of": {"defect": "La vacancy", "charge": 0}, "method": {"name": "r²SCAN supercell, relaxed in a fixed cell", "program": "dft", "known_error": "In 25 pure metals the vacancy's energy was 0.3 eV from the measured one on average and up to 1.1 eV off, and five vacancies other than O's in compounds with a gap were 0.2 to 1.1 eV too low; no alloy or metallic compound was checked, and of magnetic compounds only two oxides, whose O vacancies were 0.3 and 0.9 eV too high."}, "notes": ["Only the neutral defect was calculated, though in a crystal with a gap a charged one may cost less.", "The values leave out spin–orbit coupling.", "The remaining notes are on the crystal's structure and ground state.", "r²SCAN binds monovalent Cu in oxides too weakly against divalent Cu and the metal, by about 0.1 eV for each Cu atom in our test against measurement. So it makes Cu₂O unstable against CuO and Cu, though the real one is stable.", "r²SCAN puts Cu's and Ag's filled d levels too high, so such a compound's gap is typically 0.8 to 1.5 eV too narrow, and can close."], "structure": {"cell": {"a": 7.235, "b": 7.453, "c": 7.653, "alpha": 115.33, "beta": 115.44, "gamma": 90.98}, "sites": [["La", "2i", 0.1797, 0.2823, 0.4537], ["Cu", "2i", 0.2252, 0.6914, -0.0341], ["W", "2i", 0.2703, 0.2999, 0.0312], ["W", "2i", 0.3565, 0.9002, 0.7074], ["O", "2i", 0.052, 0.3092, 0.0883], ["O", "2i", 0.1495, 0.9962, 0.8041], ["O", "2i", 0.1802, 0.6476, 0.5567], ["O", "2i", 0.1987, 0.371, 0.8189], ["O", "2i", 0.2942, 0.9856, 0.5136], ["O", "2i", 0.3883, 0.1683, 0.2531], ["O", "2i", 0.4611, 0.5292, 0.2636], ["O", "2i", 0.4814, 0.8261, 0.0116]], "relaxed_in": "r²SCAN", "starting_structure": "a measured one from the Crystallography Open Database"}, "values": {"formation_energy_with_its_atom_put_in_its_element_eV": null, "element_as": null, "change_of_net_moment_muB": null}, "ground_state": {"method": "r²SCAN", "program": "dft", "energy_above_hull_meV_per_atom": 13, "magnetic_order": "none"}, "notes_on_the_results": {"notes": ["Its energy isn't settled. The electrons or holes that it frees crowd the bands of so small a supercell, which can make its energy far too high. In a supercell of 96 atoms that repeats every 10.5 Å, the calculation gave 8.30 eV for the vacancy, against double hcp La (space group P6_3/mmc). That is after 2.25 eV was taken off, by an estimate, for electrons or holes that crowd the bands. A lone vacancy's energy in this crystal may be very different, so nothing here counts as a value. A learned potential (PET-OMat) gave DFT its first guess. Eight further starting structures for DFT had a new bond between two of the vacancy's anions, or one anion moved into the empty site. Those gave no clearly lower form."]}, "run_times": {"this_property": ["The learned potential PET-OMat, relaxations of a supercell with a vacancy (95 atoms, 1 defect position): 6.5 min on 16 vCPUs (AMD EPYC).", "r²SCAN relaxation in a fixed cell, 21 runs (8 k-points): from 65 s (96 atoms, 6 steps) to 4.4 min (95 atoms, 20 steps) on 16 vCPUs, summing to 52 min.", "r²SCAN single point, 24 runs: from 19 s (24 atoms, 72 k-points) to 2.0 min (95 atoms, 8 k-points, spin-polarised) on 16 vCPUs (AMD EPYC), summing to 34 min.", "r²SCAN single point (24 atoms, 32 k-points): 17 s on 4 vCPUs (AMD EPYC).", "Together these used 25 vCPU-hours.", "Its runs, timed or not, include those on the perfect crystal, but not any shared ones behind its element's energy."]}}